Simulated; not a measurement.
{"material": "amorphous Si₈₄B₁₆ oxynitride with 21% N", "family": "silicate glasses and oxynitrides", "design": {"base": "Si", "second": "B", "second_percent": 16, "third": null, "third_percent": 0, "fourth": null, "fourth_percent": 0, "nitrogen": 21}, "nominal_atomic_percent": {"B": 5.84, "N": 13.33, "O": 50.14, "Si": 30.68}, "method": "One cell of this glass, which learned potentials quenched from the melt and DFT then relaxed. One cell's values scatter about the glass's. Springs kept the hot anions from pairing. So fast a quench leaves more disorder than a real glass has, and the composition may really crystallise or unmix. VASP then calculated the cells in r²SCAN+rVV10 at one k-point, without spin. A cell counts as relaxed if no force is over 0.15 eV/Å. A learned potential proposes how the ions follow a strain or a field, and directions in which it slides are pinned. That can leave one cell's modulus a fifth too high. The moduli are Voigt's averages, an upper bound. Neighbours are counted within 1.32 times the cation's usual distance to its three nearest anions, and their means are over the cations. The mean bond length averages each kind of bond's median. The formation energy is from the elements' crystals and molecules, whose runs had their own cutoff and k-meshes, with no correction. The electrons' responses are plain r²SCAN's. The spectrum is of independent electrons on a finer mesh, with the empty bands raised by HSE06's shift. Tauc's line is fitted where α is 30,000 to 200,000 per cm, and no gap is given where it ends well below the cells' lowest transitions. The index is at 633 nm, from ε∞ in a finite field, with that spectrum's dispersion.", "check_against_measurements": {"summary": "Against measurements on dense films and bulk glasses of oxides and oxynitrides, this method's mean error, and its root-mean-square error in a change, were: density 1% low and 5% (45 cases); Young's modulus 18% low and 21% (29 cases); index 1% high and 3% (34 cases); dielectric constant κ 3% low and 37% (76 cases); Tauc gap 13% low and 23% (31 cases, and 1 with no value). Over amorphous materials of all sorts, they were 1% high and 2% for 50 bond lengths, and 1% high and 13% for 53 coordination numbers. No formation energy or thermal conductivity was compared.", "properties": {"density": {"bar": "met", "least_change_taken_as_resolved": "12%"}, "Young's modulus": {"bar": "missed, with an error in a change of 21% (23% among films), against a bar of 11% and 64% for predicting no change", "least_change_taken_as_resolved": "26%"}, "refractive index": {"bar": "missed, with an error in a change of 4.1% among films, against a bar of 3.5% and 19% for predicting no change", "least_change_taken_as_resolved": "7%"}, "dielectric constant κ": {"bar": "missed, with an error in a change of 37% (45% among films), against a bar of 15% and 90% for predicting no change", "least_change_taken_as_resolved": "45%"}, "Tauc gap": {"bar": "missed, with an error in a change of 23%, against a bar of 9% and 39% for predicting no change", "least_change_taken_as_resolved": "26%"}, "mean bond length": {"bar": "missed, with an error in a change of 2.7% among films, against a bar of 2% and 22% for predicting no change", "least_change_taken_as_resolved": "4%"}, "mean coordination number": {"bar": "missed, with an error in a change of 13% (15% among films), against a bar of 10% and 69% for predicting no change", "least_change_taken_as_resolved": "17%"}}}, "caution": "Some of these results are doubtful; see the notes after them.", "atoms_in_the_cell": {"B": 6, "N": 14, "O": 52, "Si": 32}, "density_g_per_cm3": 2.301, "youngs_modulus_gpa": 78.72, "mean_coordination": 3.763, "mean_bond_length_angstrom": 1.62, "formation_energy_ev_per_atom": -2.407, "static_dielectric_constant": 4.322, "refractive_index": 1.57, "tauc_gap_ev": 4.528, "bulk_modulus_gpa": 48.302, "shear_modulus_gpa": 32.043, "electronic_dielectric_constant": 2.427, "hse06_gap_between_levels_at_gamma_ev": 4.999, "failures": [], "structure_from_the_learned_potential": {"cubic_cell_side_angstrom": 11.3, "positions_angstrom": {"B": [[10.284, 6.306, 4.069], [7.875, 10.189, 5.452], [5.601, 1.048, 1.289], [5.922, 9.16, 4.608], [8.027, 0.724, 0.662], [6.548, 1.953, 6.957]], "N": [[0.246, 1.891, 10.435], [3.253, 10.155, 8.938], [6.684, 1.146, 0.624], [5.887, 9.543, 1.75], [1.773, 0.7, 3.057], [8.445, 10.944, 1.622], [1.165, 8.742, 10.411], [3.748, 6.112, 10.505], [3.424, 2.886, 3.552], [4.5, 0.73, 2.06], [7.238, 5.478, 7.183], [2.194, 3.869, 10.319], [1.817, 5.536, 1.434], [1.05, 11.234, 8.824]], "O": [[10.578, 5.687, 2.843], [8.126, 1.614, 3.501], [1.896, 4.918, 4.209], [6.24, 6.327, 9.928], [8.246, 10.296, 4.138], [4.535, 5.196, 7.88], [5.591, 6.843, 1.278], [9.704, 1.065, 8.43], [2.938, 1.79, 8.016], [8.639, 5.563, 9.636], [8.611, 10.848, 6.382], [11.103, 7.328, 4.455], [7.607, 9.159, 10.959], [4.408, 7.753, 8.32], [10.42, 0.401, 3.564], [9.557, 3.648, 11.263], [0.384, 2.133, 7.629], [0.503, 2.804, 3.886], [11.206, 6.455, 7.279], [2.902, 1.152, 10.457], [1.249, 9.471, 4.126], [1.971, 7.489, 5.868], [9.217, 5.97, 4.883], [5.959, 3.083, 7.425], [2.31, 2.595, 5.764], [4.206, 5.3, 3.016], [3.203, 9.768, 2.403], [0.773, 10.19, 1.535], [1.363, 4.309, 7.269], [2.205, 6.497, 8.346], [7.807, 7.836, 8.597], [10.808, 2.036, 1.665], [5.916, 7.931, 3.924], [6.002, 9.79, 8.868], [5.105, 10.186, 4.183], [6.089, 3.241, 3.399], [10.664, 5.906, 0.126], [5.054, 4.51, 5.398], [2.298, 2.395, 1.211], [7.944, 3.765, 5.174], [2.351, 7.269, 3.353], [4.786, 8.516, 10.711], [9.837, 4.37, 6.87], [0.226, 7.756, 1.59], [10.958, 4.588, 9.208], [7.157, 1.135, 7.856], [7.844, 8.12, 2.012], [0.986, 8.811, 7.776], [6.77, 9.391, 5.673], [8.52, 10.3, 8.909], [9.003, 1.207, 11.158], [6.554, 1.656, 5.598]], "Si": [[9.917, 4.929, 10.371], [1.745, 10.33, 2.852], [1.965, 3.302, 4.384], [2.563, 5.136, 11.213], [1.819, 2.734, 7.271], [6.235, 7.937, 2.321], [10.241, 2.192, 0.161], [3.071, 1.665, 2.429], [4.566, 9.125, 9.199], [11.178, 4.872, 7.648], [7.456, 6.271, 8.8], [3.745, 6.319, 8.732], [5.159, 6.958, 11.003], [7.448, 9.225, 9.352], [0.129, 6.131, 1.513], [1.89, 2.359, 10.922], [2.69, 0.487, 8.996], [0.205, 1.475, 3.01], [1.323, 7.887, 4.453], [8.582, 4.977, 6.04], [7.546, 9.556, 1.225], [1.27, 7.313, 7.314], [2.63, 5.729, 2.983], [8.843, 0.173, 3.211], [0.727, 8.899, 0.606], [11.243, 1.193, 8.871], [8.481, 0.205, 7.866], [1.527, 9.631, 9.055], [5.697, 4.6, 6.917], [4.696, 10.363, 2.594], [4.722, 3.981, 3.875], [7.195, 2.565, 4.404]]}}, "structure_relaxed_by_dft": {"cubic_cell_side_angstrom": 11.286, "positions_angstrom": {"B": [[10.263, 6.294, 4.058], [7.849, 10.172, 5.453], [5.572, 1.031, 1.258], [5.903, 9.123, 4.615], [8.003, 0.712, 0.645], [6.525, 1.946, 6.925]], "N": [[0.243, 1.883, 10.439], [3.257, 10.144, 8.946], [6.65, 1.077, 0.575], [5.881, 9.512, 1.762], [1.762, 0.703, 3.063], [8.434, 10.926, 1.617], [1.159, 8.715, 10.397], [3.755, 6.101, 10.49], [3.422, 2.892, 3.548], [4.493, 0.723, 2.07], [7.23, 5.464, 7.168], [2.201, 3.861, 10.306], [1.808, 5.533, 1.434], [1.063, 11.232, 8.824]], "O": [[10.552, 5.672, 2.83], [8.12, 1.621, 3.471], [1.899, 4.93, 4.21], [6.243, 6.312, 9.907], [8.205, 10.295, 4.134], [4.519, 5.196, 7.859], [5.609, 6.813, 1.276], [9.701, 1.086, 8.396], [2.966, 1.792, 8.016], [8.646, 5.567, 9.611], [8.601, 10.825, 6.379], [11.092, 7.307, 4.444], [7.618, 9.132, 10.948], [4.41, 7.75, 8.316], [10.401, 0.395, 3.577], [9.545, 3.651, 11.254], [0.418, 2.146, 7.637], [0.501, 2.804, 3.909], [11.181, 6.449, 7.285], [2.907, 1.155, 10.461], [1.233, 9.466, 4.128], [1.962, 7.473, 5.871], [9.196, 5.956, 4.868], [5.92, 3.074, 7.382], [2.328, 2.601, 5.762], [4.202, 5.302, 2.988], [3.179, 9.752, 2.385], [0.748, 10.184, 1.536], [1.384, 4.322, 7.257], [2.197, 6.51, 8.359], [7.809, 7.833, 8.579], [10.781, 2.046, 1.683], [5.912, 7.891, 3.927], [6.009, 9.787, 8.87], [5.069, 10.136, 4.184], [6.084, 3.253, 3.38], [10.668, 5.905, 0.109], [5.045, 4.541, 5.374], [2.29, 2.405, 1.222], [7.933, 3.746, 5.172], [2.355, 7.277, 3.351], [4.795, 8.5, 10.708], [9.839, 4.35, 6.838], [0.211, 7.75, 1.591], [10.951, 4.557, 9.189], [7.15, 1.143, 7.831], [7.849, 8.099, 2.019], [0.974, 8.816, 7.768], [6.751, 9.369, 5.681], [8.524, 10.307, 8.91], [8.99, 1.206, 11.145], [6.534, 1.643, 5.565]], "Si": [[9.913, 4.923, 10.35], [1.729, 10.32, 2.852], [1.967, 3.313, 4.387], [2.561, 5.132, 11.194], [1.852, 2.745, 7.272], [6.237, 7.907, 2.326], [10.221, 2.191, 0.173], [3.065, 1.663, 2.434], [4.574, 9.12, 9.2], [11.17, 4.858, 7.631], [7.454, 6.265, 8.777], [3.742, 6.316, 8.723], [5.17, 6.938, 10.991], [7.458, 9.219, 9.344], [0.125, 6.12, 1.51], [1.883, 2.359, 10.92], [2.706, 0.491, 8.996], [0.194, 1.479, 3.027], [1.319, 7.882, 4.454], [8.57, 4.966, 6.028], [7.538, 9.538, 1.229], [1.259, 7.311, 7.319], [2.628, 5.736, 2.975], [8.825, 0.168, 3.201], [0.702, 8.894, 0.602], [11.234, 1.201, 8.865], [8.476, 0.215, 7.851], [1.524, 9.625, 9.053], [5.683, 4.604, 6.895], [4.679, 10.335, 2.59], [4.717, 3.991, 3.859], [7.183, 2.56, 4.38]]}}, "notes_on_the_results": {"known_limit": "Over the 6 cells of amorphous Si₈₄B₁₆ oxynitride with 21% N, 8 of the 36 B atoms have only two neighbours. The learned potential's fast quench often leaves such atoms, so boron's coordination here, and the properties that depend on it, needn't be a real glass's."}, "run_times": ["melt and quench on the learned potential PET-MAD-S 1.6 (with VASP's single points, to correct its pressure), 6 runs (96 to 104 atoms): 6,336 to 7,091 s each on 4 vCPUs (AMD EPYC).", "r²SCAN+rVV10 relaxation in VASP, 6 runs (96 to 104 atoms): 211 to 835 s each on 16 vCPUs (AMD EPYC, Intel Xeon).", "r²SCAN response to a field in VASP, 4 runs (104 atoms): 699 to 1,884 s each on 16 vCPUs (AMD EPYC, Intel Xeon).", "r²SCAN+rVV10 force constants in VASP, 4 runs (104 atoms): 405 to 801 s each on 16 vCPUs (AMD EPYC, Intel Xeon).", "r²SCAN+rVV10 elastic constants in VASP, 6 runs (96 to 104 atoms): 689 to 1,688 s each on 16 vCPUs (AMD EPYC, Intel Xeon).", "HSE06 levels in VASP, 4 runs (104 atoms): 131 to 311 s each on 16 vCPUs (AMD EPYC).", "r²SCAN optical spectrum in VASP, 4 runs (104 atoms): 382 to 1,091 s each on 16 vCPUs (AMD EPYC, Intel Xeon)."]}